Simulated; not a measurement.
{"series": "SiH3Cl* → SiH2Cl* + H* on TaSi₂(10-12)", "what_changes": "the layer that covers the face", "about": "These values are gathered from the members' own records, and the series may have further members that aren't given here. A pair of members is compared in the methods that have both. The methods disagree on it if two put it in opposite orders, each by more than any stated margin, and it's otherwise too close to tell if one is within that margin. Signs are counted likewise. A percentage is null where the mean size is within the margin. Agreement between methods doesn't show that they're right.", "quantities": [{"quantity": "the top above the free molecule, in eV", "methods_and_checks": ["Plane-wave PAW DFT. rev-vdW-DF2 made the structures and vibrations, from starts that learned potentials proposed, and r²SCAN+rVV10, optB88-vdW and RPBE are single points on those structures. optB88-vdW is close kin to rev-vdW-DF2, so their agreement shows little. RPBE has no dispersion, so it binds large fragments too weakly, to the slab and to each other. A star marks what is adsorbed. Energies are electronic, with no zero-point energy unless they say so. PET-MAD ran with D3 dispersion. A covered cell keeps its whole layer, and no barrier to getting through that is counted. Against 15 barriers of small molecules on Ru, Rh, Ir and NiAl, derived from measurements (three are those of functionals that match molecular beams, one of them RPBE), the mean absolute error was 0.41 eV (46% of the mean size) in rev-vdW-DF2, 0.50 (55%) in r²SCAN+rVV10, 0.35 (39%) in optB88-vdW and 0.16 (18%) in RPBE. On average rev-vdW-DF2 put the 7 from the gas 0.56 eV (77%) too low, the 5 splittings on the surface 0.29 eV (31%) too low and the 3 recombinations 0.28 eV (22%) too high. In rev-vdW-DF2, 29 differences between them of over 0.2 eV (0.87 on average) were 58% off, and 86% had the right sign. So rev-vdW-DF2 missed our pass mark (0.2 eV and 25%, with differences under 50% off and 85% right in sign). RPBE met it. Trends between faces are barely tested. No measured case had a halogen, a precursor or a large ligand, or was on Mo or a silicide. That check is of clean faces. Among spectators only two values were checked, water's binding among O on Ru and CO's barrier to burning among O on Rh (with 0.44 of a layer, against the measured 0.5), and the mean absolute error was 0.18 eV (20% of the mean size) in rev-vdW-DF2, 0.33 (37%) in r²SCAN+rVV10, 0.18 (21%) in optB88-vdW and 0.27 (30%) in RPBE. These are too few for a pass."], "members": [{"member": "none", "rev-vdW-DF2": -0.92, "r²SCAN+rVV10": -0.98, "optB88-vdW": -0.75}, {"member": "N(CH3)2*, 6 in the cell, or 3.9 a nm²", "note": "Its own record lists doubts. ", "r²SCAN+rVV10": -0.14, "optB88-vdW": -0.1, "RPBE": 0.83}, {"member": "I*, 10 in the cell, or 6.5 a nm²", "note": "Its own record lists doubts. ", "rev-vdW-DF2": 0.71, "r²SCAN+rVV10": 0.62, "optB88-vdW": 0.92, "RPBE": 1.96}, {"member": "Br*, 12 in the cell, or 7.9 a nm²", "note": "Its own record lists doubts. ", "rev-vdW-DF2": 0.82, "r²SCAN+rVV10": 0.83, "optB88-vdW": 0.92, "RPBE": 1.96}, {"member": "CH3*, 12 in the cell, or 7.9 a nm²", "note": "Its own record lists doubts. ", "rev-vdW-DF2": -0.31, "r²SCAN+rVV10": -0.39, "optB88-vdW": -0.14, "RPBE": 0.96}, {"member": "CH3O*, 12 in the cell, or 7.9 a nm²", "note": "The saddle's mode hardly changes the reacting Si–H distance, so it's mainly another motion, such as a turn, a slide or an approach to the slab. Its own record lists doubts. ", "r²SCAN+rVV10": -0.44, "optB88-vdW": -0.1, "RPBE": 1.09}, {"member": "Cl*, 14 in the cell, or 9.2 a nm²", "note": "Its own record lists doubts. ", "r²SCAN+rVV10": 1.41, "optB88-vdW": 1.4, "RPBE": 2.66}, {"member": "Si*, 18 in the cell, or 11.8 a nm²", "note": "Its own record lists doubts.", "rev-vdW-DF2": 0.11, "optB88-vdW": 0.1, "RPBE": 0.81}, {"member": "F*, 24 in the cell, or 15.7 a nm²", "note": "The saddle's mode hardly changes the reacting Si–H distance, so it's mainly another motion, such as a turn, a slide or an approach to the slab. Its own record lists doubts. ", "r²SCAN+rVV10": -0.46, "optB88-vdW": 0.27, "RPBE": 1.06}]}]}